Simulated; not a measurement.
{"formula": "WFe2P12", "space_group": "Pbcn", "property": "dilute substitutional solute", "of": {"solute": "Y"}, "method": {"name": "r²SCAN supercell, relaxed in a fixed cell and corrected for its strain", "program": "dft", "known_error": "In pure non-magnetic metals, plain r²SCAN missed 22 measured heats of solution by 0.13 eV on average and up to 0.5, 32 changes of volume by 0.6 Å³ and up to 3.8, with transition metals' the worst, and 18 bindings with a vacancy by 0.07 eV and up to 0.2, and all three heats at saturation were 0.3 to 0.7 eV too high; no compound was checked."}, "notes": ["One atom of Y took the place of one of W or Fe or P in a supercell of 120 atoms that repeats every 11.4 Å, and the atoms were relaxed in the fixed cell. Each of eight unlike sites was calculated.", "An element's sites are numbered in the order in which the structure lists them.", "The values leave out spin–orbit coupling."], "caution": "Some of these results are doubtful; see the notes after them.", "structure": {"cell": {"a": 13.729, "b": 5.677, "c": 11.093}, "sites": [["W", "4c", 0, 0.0999, 0.25], ["Fe", "8d", 0.1505, 0.396, 0.5416], ["P", "8d", 0.0081, 0.246, 0.6016], ["P", "8d", 0.0872, 0.4375, 0.3556], ["P", "8d", 0.0916, 0.2353, 0.0611], ["P", "8d", 0.1685, 0.017, 0.8046], ["P", "8d", 0.1894, 0.3812, 0.7293], ["P", "8d", 0.2024, 0.0312, 0.5003]], "relaxed_in": "r²SCAN", "starting_structure": "a calculated one from the Materials Project"}, "values": {"replaces": "W", "heat_of_solution_from_its_element_eV": -1.26, "chemical_potential_of_the_replaced_atom_for_that_heat_from_its_element_eV": -1.56, "heat_of_solution_at_saturation_eV": 2.62, "change_of_volume_Å3_per_solute_atom": 24.6}, "ground_state": {"method": "r²SCAN", "program": "dft", "energy_above_hull_meV_per_atom": 0, "magnetic_order": "none"}, "notes_on_the_results": {"notes": ["Its heat of solution on W is −1.26 eV, counted from hcp Y (space group P6_3/mmc, ferromagnetic in r²SCAN, unlike the real metal; the moments lower that metal by about 40 meV per Y atom), so dissolving it gives off heat. That is for the growth of the host that favours the solute most, with a chemical potential, counted from the element at 0 K, of −1.56 eV for W, in equilibrium with elemental P and solid FeP₄ from the Materials Project. The heat would be 0.69 eV on Fe, 1.23 eV on P1, 1.33 eV on P2, 1.42 eV on P4, 1.49 eV on P5, 1.60 eV on P3 and 2.09 eV on P6, in the growth that favours each. So those differences needn't be site preferences. The Y prefers the site of W to that of Fe by 2.00 eV where the host is grown poorest in W, the site of W to that of Fe by 1.87 eV where it is poorest in Fe, and the site of W to that of P1 by 1.90 eV where it is poorest in P. At saturation the heat on W is 2.62 eV, with chemical potentials, counted from the elements at 0 K, of −3.70 eV for Y and −1.37 eV for W, in equilibrium with solid FeP₄ from the Materials Project, solid YP₅ from the Materials Project and solid YP from the Materials Project. The higher the heat at saturation, the less dissolves.", "With the Y on W, relaxing moves the nearest atoms: 8 P by 0.17 Å outwards on average. The Y ends 0.02 Å off the site, and as nearest neighbours has 8 P at 2.68 to 2.74 Å. By the cell's stress and the host's bulk modulus, each atom of Y would swell the crystal by 24.6 Å³, or 170% of a mean atom's volume. For the fixed cell's strain, 0.12 eV has been taken off its energy there. For a large misfit, larger cells changed the heats by up to 0.2 eV in our three tests, and may change them by more. This state has no moments, and no run started with one on the solute.", "On Fe the Y would change the volume by +24.1 Å³, ends 0.70 Å off the site, and has 6 P at 2.54 to 2.92 Å. On P1 it would change the volume by +12.3 Å³, and has 1 Fe at 2.46 Å, 5 P at 2.58 to 2.95 Å and 1 W at 2.91 Å. On P2 it would change the volume by +12.1 Å³, ends 0.64 Å off the site, and has 6 P at 2.58 to 3.04 Å, 1 W at 2.80 Å and 1 Fe at 2.86 Å. On P4 it would change the volume by +14.8 Å³, and has 6 P at 2.51 to 2.92 Å and 1 W at 2.87 Å.", "No site between the atoms was calculated. Each cell was relaxed again after the Y had been pushed 0.3 Å off its place, so that no symmetry could hold it. That gained no more than 0.02 eV. A lower form may still have been missed. Zero-point motion and the entropy of vibrations are left out.", "Only the neutral solute was calculated. The host's bands only touch or overlap slightly, so the real crystal may have a gap, and a charged solute may then cost less.", "The remaining notes are on the crystal's structure and ground state.", "The ground state's bands, in r²SCAN, touch or overlap only slightly, and that functional can close a real gap."]}, "run_times": {"this_property": ["Choice of a supercell, 2 runs: 1 to 2 s each on 16 vCPUs (Intel Xeon).", "r²SCAN single point, 15 runs: from 29 s (60 atoms, 180 k-points) to 10 min (120 atoms, 90 k-points) on 16 vCPUs, summing to 57 min.", "r²SCAN single point, 4 runs (120 atoms, 90 k-points, spin-polarised): 12 to 15 min each on 32 vCPUs (Intel Xeon), summing to 54 min.", "r²SCAN relaxation in a fixed cell, 28 runs (120 atoms, 12 k-points): from 66 s (5 steps) to 12 min (spin-polarised, 7 steps) on 16 vCPUs, summing to 1.8 h.", "Together these used 72 vCPU-hours.", "Its runs, timed or not, include those on the perfect crystal, but not any shared ones behind its elements' energies and its competing phases."]}}